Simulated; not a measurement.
{"molecule": "Mn(CO)5", "what": "The cross section and rate for the ionisation of pentacarbonylmanganese by electrons, with its polarisability, in the gas", "formula": "C5MnO5", "ligands": {"CO": "carbonyl"}, "about": "Each species is calculated as one molecule in vacuum, in its lowest form found. Molecules are chosen to fill series, and some have never been made.", "series": ["The ions of M(CO)5, in the gas", "The ions of Mn(CO)ₙ, in the gas"], "method": {"structure": "The lowest form found of the neutral, a doublet, from starts that the learned potential OrbMol-v2 proposed. It was relaxed in ωB97X-D3(BJ), in PySCF.", "cross_section": "The binary-encounter-Bethe (BEB) model of Kim and Rudd (Phys. Rev. A 50, 3954), a formula with no fitted constant, on the binding and kinetic energies of Hartree–Fock orbitals from PySCF 2.15.1. Those are in def2-TZVP. The level with the largest share (93%) of the orbital that ωB97X-D3(BJ)'s ion lacks is moved to ωB97M-V's vertical ionisation energy, as is any that lies above that, and the others keep Hartree–Fock's energies, which are often too deep. The rates depend strongly on those levels, so they're rougher than the peak. It's the total over all the ions that a collision gives, but leaves out excitation followed by autoionisation. Orbitals of like energies are listed together. Atoms beyond Ne have that basis uncontracted, and SBKJC core potentials, after Huo and Kim (Chem. Phys. Lett. 319, 576). Ionisation from those cores is left out.", "on_G₀W₀'s_levels": "The same sum, on ωB97X-D3(BJ)'s orbitals in that basis, with their binding energies from PySCF's G₀W₀ (density-fitted, by analytic continuation), and with no level moved. Each estimates a band of the photoelectron spectrum, without spin–orbit coupling, though beyond about 20 eV a real band often breaks up into satellites. Levels that DFT puts deeper than 40 eV only keep DFT's energies, and are marked so. A level's make-up is Löwdin's, in the free atoms' orbitals. Each spin has levels of its own, which only roughly stand for the ion's multiplets.", "dipole_and_polarisability": "ωB97M-V without its VV10 term, in PySCF, with all electrons in x2c-TZVPPall and diffuse functions. The polarisability is the electronic part alone, from the dipole in small static fields."}, "checks_against_measurements": ["On 1 measured peak cross section of a transition metal's compound, BEB on Hartree–Fock's levels is off by 0.30 Å² (2.0%), but that is too few to judge. BEB on G₀W₀'s levels is off by 9.7%.", "The rates, and the cross sections away from the peak, aren't checked.", "On 23 measured first photoelectron bands of transition metals' compounds (mostly closed shells), G₀W₀ is off by a mean of 0.25 eV (2.6%) and at most 0.7 eV, which passes the limit of 5% that was set beforehand. Their deeper levels aren't checked.", "On 16 measured polarisabilities (of hydrides, halides, three metallocenes and OsO4), ωB97M-V is off by a mean of 0.31 Å³ (3.6%), which passes the limit of 6% that was set beforehand, as do its trends. It had no case like this one, so this counts as unchecked."], "doubts": ["Some of these results are doubtful; see the notes after them."], "vertical_ionisation_energy_eV": {"ωB97M-V": 7.48, "PBE0-D3(BJ)": 7.83, "r²SCAN-D4": 8.04, "B2GP-PLYP-D3(BJ)": 8.58}, "Hartree–Fock_orbitals_[binding_eV,kinetic_eV,electrons]": [[7.7, 53.0, 1, "moved to the ionisation energy"], [9.5, 87.2, 2], [11.0, 112.4, 1], [13.5, 142.3, 1], [13.9, 143.7, 2], [16.6, 57.9, 3], [16.9, 55.3, 7], [17.3, 56.6, 2], [17.7, 56.5, 6], [18.0, 49.0, 2], [18.3, 53.1, 5], [18.6, 52.4, 3], [19.7, 54.7, 1], [20.1, 57.0, 1], [22.0, 70.9, 6], [22.4, 69.5, 2], [23.0, 54.9, 1], [23.7, 51.6, 1], [41.4, 77.7, 10], [67.2, 92.8, 3], [69.8, 94.1, 3], [105.2, 50.9, 1], [107.4, 51.3, 1], [309.8, 436.2, 10], [562.3, 794.4, 10]], "BEB_cross_section_Å²": {"8 eV": 0.0472, "10 eV": 0.273, "12 eV": 0.618, "15 eV": 1.14, "20 eV": 2.77, "30 eV": 7.49, "50 eV": 12.5, "70 eV": 14.4, "100 eV": 15.1, "200 eV": 13.5, "500 eV": 8.67, "1000 eV": 5.47}, "its_peak": {"eV": 102, "Å²": 15.1}, "BEB_rate_coefficient_for_Maxwellian_electrons_m³_per_s": {"kT = 2 eV": {"value": 3.4e-16, "with_the_methods'_highest_and_lowest_ionisation_energies": [2.2e-16, 3.4e-16]}, "kT = 3 eV": {"value": 2.1e-15, "with_the_methods'_highest_and_lowest_ionisation_energies": [1.6e-15, 2.1e-15]}, "kT = 5 eV": {"value": 1.3e-14, "with_the_methods'_highest_and_lowest_ionisation_energies": [1.1e-14, 1.3e-14]}, "kT = 10 eV": {"value": 7.5e-14, "with_the_methods'_highest_and_lowest_ionisation_energies": [7.1e-14, 7.5e-14]}}, "on_G₀W₀'s_levels": {"G₀W₀_levels_[binding_eV,kinetic_eV,electrons,make-up]": [[7.5, 86.4, 1, "40% Mn 3d, 28% C 2p"], [8.4, 120.8, 2, "72% Mn 3d"], [8.8, 116.3, 3, "70% Mn 3d, 20% O 2p"], [9.2, 119.3, 1, "71% Mn 3d, 22% O 2p"], [14.5, 56.5, 2, "35% O 2p, 34% C 2s"], [14.5, 58.1, 3, "33% C 2s, 32% O 2p"], [14.7, 69.0, 1, "26% C 2s, 24% Mn 3d"], [14.9, 68.5, 2, "30% Mn 3d, 28% C 2s"], [15.8, 56.0, 7, "70% O 2p, 27% C 2p"], [16.3, 52.8, 11, "60% O 2p, 33% C 2p"], [16.6, 51.1, 2, "56% O 2p, 36% C 2p"], [17.1, 60.1, 2, "53% O 2p"], [19.0, 71.4, 6, "54% O 2p, 20% O 2s"], [19.2, 69.7, 2, "53% O 2p, 20% O 2s"], [19.9, 51.4, 2, "32% C 2s, 22% C 2p"], [35.0, 78.9, 10, "57% O 2s"], [58.5, 92.9, 6, "98% Mn 3p", "DFT's"], [91.1, 50.7, 2, "94% Mn 3s", "DFT's"], [283.3, 435.4, 10, "99% C 1s", "DFT's"], [525.5, 793.7, 10, "100% O 1s", "DFT's"]], "BEB_cross_section_Å²": {"8 eV": 0.0304, "10 eV": 0.423, "12 eV": 0.968, "15 eV": 1.73, "20 eV": 4.7, "30 eV": 10.5, "50 eV": 16.1, "70 eV": 18.1, "100 eV": 18.7, "200 eV": 16.4, "500 eV": 10.4, "1000 eV": 6.54}, "its_peak": {"eV": 96, "Å²": 18.7}, "BEB_rate_coefficient_for_Maxwellian_electrons_m³_per_s": {"kT = 2 eV": 5e-16, "kT = 3 eV": 3.2e-15, "kT = 5 eV": 1.9e-14, "kT = 10 eV": 1.1e-13}, "agreement": "Its first level, at 7.50 eV, is within 1% of ωB97M-V's vertical ionisation energy. Its peak is 24% above that on Hartree–Fock's levels, and its rate at kT = 3 eV is 56% above theirs."}, "in_ωB97M-V": {"dipole_moment_D": 0.62, "mean_polarisability_Å³": 16.1}, "atoms_in_ωB97X-D3(BJ)_Å": "Mn 0.000 0.000 0.000; C 1.699 0.538 -0.533; O 2.731 0.872 -0.874; C -0.838 0.389 -1.570; O -1.363 0.632 -2.552; C -1.508 -0.626 0.892; O -2.440 -1.005 1.422; C -0.251 1.665 0.792; O -0.410 2.688 1.262; C 0.447 -1.754 -0.429; O 0.713 -2.825 -0.704", "notes_on_the_results": {"doubts": ["ωB97M-V lies 0.36 eV outside the other functionals' range for the vertical ionisation energy, so the main value is unsure. In smaller compounds of transition metals where it did so, CCSD(T) usually lay towards the others."]}, "run_times": ["ωB97X-D3(BJ) relaxations of a neutral species, with its vibrations, and its single points in four functionals and with spin–orbit coupling, and its ions at that structure, its Hartree–Fock orbitals and its dipole in small fields, in PySCF (11 atoms): 3,378 s on 8 vCPUs (AMD EPYC).", "ωB97X-D3(BJ) single points of a neutral and its cation, with the neutral's Hartree–Fock orbitals and G0W0 levels, in PySCF (11 atoms): 481 s on 8 vCPUs (AMD EPYC)."]}